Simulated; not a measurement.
{"formula": "Zn4MnSe5", "space_group": "Cm", "property": "effective masses", "method": {"name": "r²SCAN without spin–orbit coupling or phonons, as the bare bands' conductivity masses, averaged over each edge's carriers at 300 K", "program": "The DFT code and BoltzTraP2 26.3.1", "known_error": "We have no test on magnets, whose masses depend strongly on the functional."}, "notes": ["A carrier's mass is the harmonic mean over directions.", "The distance to the next band is the least at one k-point, among the states within 0.1 eV of the edge.", "The masses are averaged over magnetic domains.", "The moments are held in their order, which a real crystal may have lost at 300 K. Another order, even of nearly the same energy, can halve or double a heavy mass.", "The remaining notes are on the crystal's structure and ground state.", "r²SCAN can choose the wrong magnetic order, or give one to a crystal that really has none."], "caution": "The crystal's structure or ground state is in some doubt; see the notes after the results.", "structure": {"cell": {"a": 13.385, "b": 4.019, "c": 9.894, "beta": 119.38}, "sites": [["Zn", "2a", 0, 0, 0], ["Zn", "2a", 0.1997, 0, 0.796], ["Zn", "2a", 0.4029, 0, 0.6061], ["Zn", "2a", 0.6043, 0, 0.4028], ["Mn", "2a", 0.8019, 0, 0.2009], ["Se", "2a", 0.0069, 0, 0.2525], ["Se", "2a", 0.1967, 0, 0.0423], ["Se", "2a", 0.4002, 0, 0.8525], ["Se", "2a", 0.6002, 0, 0.6486], ["Se", "2a", 0.8041, 0, 0.4582]], "relaxed_in": "r²SCAN", "starting_structure": "a calculated one from the Materials Project"}, "values": {"electron_mass_mₑ": 0.18, "electron_masses_by_direction_mₑ": {"along b": 0.17, "at 12° from [101]": 0.18, "at 7° from [10−1]": 0.19}, "electron_density_of_states_mass_mₑ": 0.17, "effective_density_of_conduction_states_at_300_K_per_cm3": 1.8e+18, "distance_to_the_next_conduction_band_of_its_spin_eV": 0.78, "hole_mass_mₑ": 0.9, "hole_masses_by_direction_mₑ": {"at 4° from [10−1]": 0.54, "at 21° from the normal to the ab plane": 0.97, "along b": 2.3}, "hole_density_of_states_mass_mₑ": 1.4, "effective_density_of_valence_states_at_300_K_per_cm3": 4.3e+19, "distance_to_the_next_valence_band_of_its_spin_eV": 0.01}, "ground_state": {"method": "r²SCAN", "program": "dft", "energy_above_hull_meV_per_atom": 7, "magnetic_order": "antiferromagnetic"}, "notes_on_the_results": {"notes": ["The magnetic cell is twice as large as the crystal's primitive cell. That folds the bands, so the next band can be the same one, brought from another wavevector.", "The remaining notes are on the crystal's structure and ground state.", "Without a U, the gap in r²SCAN of a compound with moments on an open d shell can be several times too narrow."]}, "run_times": {"this_property": ["r²SCAN single point with band energies, 5 runs (20 atoms, 80 k-points, spin-polarised): from 2.0 min (bands at 62 k-points) to 4.0 min (bands at 320 k-points) on 16 vCPUs (AMD EPYC), summing to 16 min.", "BoltzTraP2, band interpolation and Boltzmann transport (20 atoms, 8 bands, 586 irreducible k-points): 6 s on 4 vCPUs (AMD EPYC).", "Together these used 4.3 vCPU-hours."]}}